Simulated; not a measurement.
{"formula": "K2WCl4F2", "space_group": "C2/m", "property": "band gap", "method": {"name": "HSE06, without phonons or spin–orbit coupling", "program": "dft", "known_error": "In our one test on a magnet of a 4d or 5d metal HSE06's gap was about 2 eV wider than the measured one, and in 44 magnetic insulators of 3d metals it missed by 0.7 eV on average."}, "notes": ["Whether the gap is direct is judged in the zone of the magnetic cell, which is twice as large as the crystal's primitive cell and folds its bands.", "Spin–orbit coupling, which is left out, may change this gap.", "An atomic sphere holds only a third to three quarters of a 4d or 5d ion's spin.", "The remaining notes are on the crystal's structure and ground state.", "The magnetic orders were compared without spin–orbit coupling, which is strong on W, and can change which is lowest.", "r²SCAN+U+rVV10 can choose the wrong magnetic order, or give one to a crystal that really has none."], "caution": "The crystal's structure or ground state is in some doubt; see the notes after the results.", "values": {"band_gap_eV": 1.74, "gap_type": "indirect", "least_direct_gap_eV": 1.83, "band_gap_with_spin_orbit_eV": null, "sizes_of_the_largest_moments_within_atomic_spheres_μB": {"W": 0.85}}, "structure": {"cell": {"a": 10.83, "b": 6.92, "c": 5.423, "beta": 101.07}, "sites": [["K", "4i", 0.3334, 0, 0.6814], ["W", "2a", 0, 0, 0], ["Cl", "8j", 0.1005, 0.2491, 0.7981], ["F", "4i", 0.1432, 0, 0.2773]], "relaxed_in": "r²SCAN+U+rVV10 (U = 3 eV on W)", "starting_structure": "a calculated one from the Alexandria database"}, "ground_state": {"method": "r²SCAN+U+rVV10", "program": "dft", "energy_above_hull_meV_per_atom": 0, "band_gap_eV": 1.95, "band_gap_with_spin_orbit_eV": 1.94, "magnetic_order": "antiferromagnetic"}, "notes_on_the_results": {"notes": ["HSE06 with spin–orbit coupling isn't set up here for magnets. The change that the coupling makes in r²SCAN+U+rVV10 would leave a gap of 1.73 eV, but what it does to this partly filled shell there needn't hold in HSE06.", "The remaining notes are on the crystal's structure and ground state.", "The gap in r²SCAN+U+rVV10 may be too narrow, but a U on Mo or W can also open a gap in a crystal that is really a metal."]}, "run_times": {"this_property": ["HSE06 single point with band energies, 2 runs (18 atoms, 18 k-points, bands at 7 k-points, spin-polarised): 46 to 94 s each on 16 vCPUs.", "PBEsol+U single point, 2 runs (18 atoms, 12 k-points, spin-polarised): 10 to 16 s each on 4 vCPUs (Intel Xeon).", "PBEsol+U search for the lowest filling of the orbitals (18 atoms, 12 k-points, spin-polarised, light settings): 3.2 min on 4 vCPUs (Intel Xeon).", "Together these used 52 vCPU-minutes."]}}